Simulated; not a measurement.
{"formula": "Cs2La2Ti3O10", "space_group": "Fmm2", "property": "refractive index and optical absorption", "method": {"name": "r²SCAN by independent particles, moved to HSE06's gap, without excitons, local fields, phonons or spin–orbit coupling", "program": "dft", "known_error": "In our tests on 54 crystals with direct gaps over 1.2 eV, it missed the refractive index measured below the gap by 3% on average, while Abbe numbers were about a quarter too high, and absorption near the edge was often only half the measured."}, "notes": ["r²SCAN misplaces the f levels of La, so the transitions from or to them are unreliable.", "The onsets share the error of HSE06's gap. In our tests on 25 oxides of early transition metals to which it gave 2 to 4 eV, HSE06 missed the measured gap, mostly an edge of absorption, by 0.4 eV on average, and was usually too wide.", "Coordinates of k are in the reciprocal axes of the conventional cell.", "The remaining notes are on the crystal's structure and ground state.", "The gap in r²SCAN is typically 20 to 30% too narrow, by our tests."], "values": {"refractive_index_at_long_wavelengths": 2.11, "electronic_permittivity": 4.45, "refractive_index_at_589_nm": 2.17, "refractive_index_at_589_nm_by_polarisation": {"along a": 2.15, "along b": 2.2, "along c": 2.15}, "birefringence_at_long_wavelengths": 0.05, "birefringence_at_589_nm": 0.05, "abbe_number": 27, "onset_of_direct_absorption_at_1_per_μm_eV": 4.12, "onset_above_band_gap_eV": 0.58, "onset_of_direct_absorption_at_10_per_μm_eV": 4.78, "direct_absorption_at_589_nm_per_μm": 0, "efficiency_of_an_ideal_solar_cell_0.5_μm_thick_by_direct_absorption_percent": 0.1}, "structure": {"cell": {"a": 5.544, "b": 32.296, "c": 5.546}, "sites": [["Cs", "8c", 0, 0.2044, 0], ["La", "8c", 0, 0.0656, 0.005], ["Ti", "4a", 0, 0, 0.5032], ["Ti", "8c", 0, 0.1275, 0.5011], ["O", "8c", 0, 0.0589, 0.4941], ["O", "8c", 0, 0.1815, 0.4997], ["O", "8d", 0.2479, 0, 0.2423], ["O", "16e", 0.2495, 0.1159, 0.7496]], "relaxed_in": "r²SCAN", "starting_structure": "a guess, made by putting other elements into another crystal's structure, and relaxing or resizing it with learned potentials"}, "ground_state": {"method": "r²SCAN", "program": "dft", "energy_above_hull_meV_per_atom": 3, "magnetic_order": "none"}, "notes_on_the_results": {"notes": ["Every transition is moved up by 1.09 eV, which makes the least direct gap 3.80 eV, as in HSE06. The band gap in HSE06 is 3.54 eV, and without phonons nothing is absorbed between the two.", "The transition across r²SCAN's least direct gap, at the zone-boundary point k = (0, 1, 0), is weak: its Kane energy 2|p|²/m is 0.16 eV, as a mean over polarisations (0.23 along a, 0.00 along b and 0.25 along c). That is summed over the 2 transitions within about 0.03 eV of the lowest. The first transition at that point whose mean Kane energy is 1 eV or more lies 0.66 eV higher.", "Direct absorption that is under 1 per μm, but can still matter in a thick piece, begins at the least direct gap of 3.80 eV.", "Some polarisation reaches 1 per μm at 4.10 eV, and at 4.80 eV all of them do, a spread of 0.70 eV. By axis, it is first reached at 4.10 eV along a, 4.80 eV along b and 4.11 eV along c. In between, the strongest absorption falls back to 1.4 per μm, at 4.39 eV.", "Up to 11 eV, the mean ε₂, smoothed by 0.1 eV, has peaks of 5.9 at 6.3 eV and 5.1 at 8.8 eV.", "The remaining notes are on the crystal's structure and ground state.", "The crystal's structure is within 0.1 Å of space group I4/mmm."]}, "run_times": {"this_property": ["HSE06 single point with band energies (17 atoms, 49 k-points, bands at 5 k-points): 40 s on 16 vCPUs (Intel Xeon).", "r²SCAN single point with independent-particle optics (17 atoms, 60 k-points, 160 bands, k·p interpolation between the k-points): 3.3 min on 4 vCPUs (Intel Xeon).", "r²SCAN single point with independent-particle optics (17 atoms, 60 k-points, 1 k-point for the optics, 67 empty bands): 57 s on 4 vCPUs (Intel Xeon).", "Together these used 28 vCPU-minutes."]}}